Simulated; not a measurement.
{"formula": "TiO2", "space_group": "Pbca", "property": "lattice thermal conductivity", "of": {"temperature_K": 300}, "method": {"name": "the phonons' Boltzmann equation with three-phonon, four-phonon and isotope scattering, and wave-like tunnelling between branches, on forces from r²SCAN", "program": "The DFT code, phono3py 4.13 and FourPhonon 1.3, with our own scripts for the force constants", "known_error": "In our test of r²SCAN near 300 K on 44 crystals that are bonded in three dimensions, it lay typically 13% above single crystals' measured values and 50% above polycrystals', and one in ten was off by a factor of 2."}, "notes": ["The conductivity is a mean over directions, for the perfect lattice as it is at 0 K, whether or not that survives to this temperature.", "The force constants were fitted to the forces in 58 randomly displaced supercells, with Born charges found by perturbation theory with r²SCAN.", "The strongest bonds set the cubic forces' share, which says little of a loosely held atom.", "The carriers' medians are weighted by the heat that each mode carries, and that of the free path needn't be the product of the other two. These medians follow whichever modes still carry the heat, so more scattering can raise them.", "Branches are counted from the lowest at each wavevector.", "The phonons' mesh has 245 wavevectors, and a listed mode's share of the heat is that of all its equivalent wavevectors together. The modes nearest Γ also stand for the longer waves that the mesh misses, so their shares, and those of the lowest frequencies, depend on the mesh.", "Tunnelling between branches is in the conductivity, and is left out of the shares of the heat and of the medians. Tunnelling isn't calculated again for any figure in grains, with one isotope or without four-phonon scattering.", "The grains' walls are taken to scatter every phonon.", "Wavevectors q are in the reciprocal axes of the conventional cell.", "The remaining notes are on the crystal's structure and ground state.", "The gap in r²SCAN is typically 20 to 30% too narrow, by our tests."], "values": {"conductivity_W_per_m_K": 5.5, "conductivity_by_axis_W_per_m_K": {"a": 5.3, "b": 5.2, "c": 6.0}, "isotopically_pure_conductivity_W_per_m_K": 5.5, "conductivity_in_100_nm_grains_W_per_m_K": 4.4, "lattice_thermal_diffusivity_mm2_per_s": 1.9, "isochoric_heat_capacity_MJ_per_m3_K": 2.86, "heat_carriers": {"median_free_path_nm": 24, "median_speed_km_per_s": 4.1, "median_lifetime_ps": 3.8, "percent_of_heat_capacity_that_carries_half_the_heat": 0.65}, "frequency_below_which_heat_is_carried_cm-1": {"50%": 94, "90%": 267}, "percent_of_heat_by_frequency_cm-1": {"0 to 50": 17, "50 to 100": 36, "100 to 150": 20, "150 to 200": 8, "200 to 250": 8, "250 to 300": 4, "300 to 350": 3, "over 350": 5}, "percent_of_heat_by_branch": {"1": 25, "2": 20, "3": 20, "4": 2, "5": 5, "6": 1, "7 to 72": 27}, "modes_that_carry_the_most_heat": [{"branch": 1, "at": "q = (0, 1/5, 1/7)", "equivalent_wavevectors": 4, "frequency_cm-1": 48, "speed_km_per_s": 4.1, "lifetime_ps": 30, "percent_of_heat": 4.5}, {"branch": 3, "at": "q = (0, 1/5, 0)", "equivalent_wavevectors": 2, "frequency_cm-1": 62, "speed_km_per_s": 8.5, "lifetime_ps": 13, "percent_of_heat": 3.9}, {"branch": 3, "at": "q = (1/7, 0, 0)", "equivalent_wavevectors": 2, "frequency_cm-1": 79, "speed_km_per_s": 8.1, "lifetime_ps": 9.0, "percent_of_heat": 3.5}, {"branch": 3, "at": "q = (0, 0, 1/7)", "equivalent_wavevectors": 2, "frequency_cm-1": 78, "speed_km_per_s": 8.7, "lifetime_ps": 7.7, "percent_of_heat": 3.3}, {"branch": 3, "at": "q = (1/7, 1/5, 0)", "equivalent_wavevectors": 4, "frequency_cm-1": 105, "speed_km_per_s": 8.5, "lifetime_ps": 4.7, "percent_of_heat": 3.1}, {"branch": 1, "at": "q = (1/7, 1/5, 0)", "equivalent_wavevectors": 4, "frequency_cm-1": 47, "speed_km_per_s": 3.9, "lifetime_ps": 22, "percent_of_heat": 3.1}, {"branch": 1, "at": "q = (1/7, 0, 1/7)", "equivalent_wavevectors": 4, "frequency_cm-1": 57, "speed_km_per_s": 4.2, "lifetime_ps": 18, "percent_of_heat": 3.0}, {"branch": 2, "at": "q = (1/7, 1/5, 1/7)", "equivalent_wavevectors": 8, "frequency_cm-1": 66, "speed_km_per_s": 4.2, "lifetime_ps": 8.9, "percent_of_heat": 2.6}], "heat_capacity_weighted_anharmonic_linewidth_percent_of_frequency": 3.7, "cubic_forces_at_classical_thermal_displacements_percent_of_harmonic": 13, "four_phonon_percent_of_heat_carrying_phonons_scattering": 6, "tunnelling_percent_of_conductivity": 18}, "measured": ["Measured on TiO2 (rutile, P42/mnm): thermal conductivity 8 W/(m K) (single crystal, mean of a and c axis directions).", "Measured on TiO2 (phase not stated): thermal conductivity 9 W/(m K) (in the basal plane, 273 K).", "Measured on TiO2 (P42/mnm): thermal conductivity 9.3 W/(m K) (along c, 295 K, time-domain thermoreflectance).", "Measured on TiO2 (phase not stated): thermal conductivity 9 W/(m K) (approximate value).", "Measured on TiO2 (P42/mnm): thermal conductivity 6.5 W/(m K) (in the basal plane, 295 K, time-domain thermoreflectance).", "Measured on TiO2 (rutile, P42/mnm): thermal conductivity 12.9 W/(m K) (along c, 298 K).", "Measured on TiO2 (rutile, P42/mnm): thermal conductivity 8.4 W/(m K) (300 K).", "Measured on TiO2 (phase not stated): thermal conductivity 8.79 W/(m K) (in the basal plane, 317 K)."], "structure": {"cell": {"a": 5.136, "b": 9.188, "c": 5.453}, "sites": [["Ti", "8c", 0.1382, 0.129, 0.0945], ["O", "8c", 0.0354, 0.7303, 0.11], ["O", "8c", 0.1829, 0.5102, 0.3509]], "relaxed_in": "r²SCAN", "starting_structure": "a measured one from the Crystallography Open Database"}, "ground_state": {"method": "r²SCAN", "program": "dft", "energy_above_hull_meV_per_atom": 0, "magnetic_order": "none"}, "notes_on_the_results": {"notes": ["The conductivity would be 6% higher without four-phonon scattering, and 1% higher in the relaxation-time approximation.", "Our own correction for the longest sound waves, which phono3py's mesh samples poorly, gives 14% of the conductivity.", "A separate calculation of its harmonic spectrum, by frozen waves, found no imaginary mode at its own wavevectors."]}, "run_times": {"this_property": ["Drawing of randomly displaced supercells: 2 s on 4 vCPUs (AMD EPYC).", "r²SCAN single point, 62 runs: from 11 s (72 atoms, 2×2×2 k-mesh) to 89 s (120 atoms, 2×2×2 k-mesh) on 16 vCPUs, summing to 35 min.", "r²SCAN DFPT permittivity and Born charges with their ground state (24 atoms, 72 k-points, 192-point k-mesh for the field's response in a reduced basis): 1.8 min on 16 vCPUs (AMD EPYC).", "phono3py and FourPhonon, phonon Boltzmann transport with three-phonon scattering and randomly sampled four-phonon processes, after a fit of force constants to given forces (24 atoms, 245 three-phonon q-points): 3.0 min on 16 vCPUs (AMD EPYC).", "Together these used 11 vCPU-hours."]}}